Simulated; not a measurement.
{"formula": "CaYb(CN2)I2", "space_group": "Cm", "property": "relaxed structure and formation energy", "method": {"name": "r²SCAN+rVV10", "program": "our DFT code", "known_error": "On layered crystals in our tests, it missed measured formation enthalpies by 0.08 eV per atom and volumes by 1.9% on average. Its competing phases and elements may have used any of our builds. Put on one zero, their energies agreed within 0.13 meV per atom in nine of ten, but about one magnetic run in fifty ended in another state."}, "notes": ["The values with spin–orbit coupling rest on a further run, with no atom moved. All the others leave it out. In our tests on six compounds, our DFT code and VASP differed by 0.01 eV per atom on average in the coupling's effect on the formation energy.", "The hull is built from a list of measured and predicted phases of these elements, in the same method. Most of those were relaxed by a learned potential and then loosely by DFT, which in a few left the potential's cell as it was.", "A label such as N1 counts that element's sites, in the structure's order.", "Our list of phases has no other structure of this formula, so none was compared.", "r²SCAN binds trivalent Yb too weakly, by about 0.6 eV for each Yb atom beyond its usual error, and divalent YbCl₂ by 0.4, in our tests against measurement.", "With spin–orbit coupling a gap in r²SCAN+rVV10 is usually too narrow, so it needn't be nearer the real one than the gap without."], "values": {"formation_energy_eV_per_atom": -1.345, "energy_above_hull_meV_per_atom": 23, "cohesive_energy_eV_per_atom": 4.87, "band_gap_eV": 1.03, "gap_is_direct": false, "least_direct_gap_eV": 1.05, "density_g_per_cm3": 4.8, "volume_Å3_per_atom": 25.06, "magnetic_order": "none", "formation_energy_with_spin_orbit_eV_per_atom": -1.322, "band_gap_with_spin_orbit_eV": 0.57, "least_direct_gap_with_spin_orbit_eV": 0.6, "dimensions_of_bonding": 2, "is_polar": true, "nearest_neighbours_Å": {"C–N": 1.23, "Yb–N": 2.41, "Ca–N": 2.44, "Yb–I": 3.14, "Ca–I": 3.15}, "neighbours": {"Ca": "3 N (1 at 2.44 and 2 at 2.46 Å) and 3 I (2 at 3.15 and 1 at 3.16 Å)", "Yb": "3 N (1 at 2.41 and 2 at 2.45 Å) and 3 I (2 at 3.14 and 1 at 3.15 Å)", "C": "2 N at 1.23 Å (180° apart)", "N1": "1 C at 1.23 Å, 1 Yb at 2.41 Å and 2 Ca at 2.46 Å", "N2": "1 C at 1.23 Å, 1 Ca at 2.44 Å and 2 Yb at 2.45 Å", "I1": "3 Yb (2 at 3.14 and 1 at 3.15 Å)", "I2": "3 Ca (2 at 3.15 and 1 at 3.16 Å)"}, "shortest_distances_of_other_pairs_Å": {"Yb–C": 3.09, "Ca–C": 3.11, "Ca–Yb": 3.74}, "lowest_mixture_of_other_formulas": [{"formula": "YbCN2", "space_group": "R-3m", "share_of_atoms": 0.571, "formation_energy_eV_per_atom": -1.007, "structure_is_by_analogy": true}, {"formula": "CaI2", "space_group": "P-3m1", "share_of_atoms": 0.429, "formation_energy_eV_per_atom": -1.849, "structure_is_from": "the Materials Project"}], "energy_above_that_mixture_meV_per_atom": 23}, "structure": {"cell": {"a": 9.236, "b": 4.073, "c": 9.376, "beta": 95.95}, "sites": [["Ca", "2a", 0, 0, 0], ["Yb", "2a", 0.3795, 0, 0.675], ["C", "2a", 0.6893, 0, 0.8358], ["N", "2a", 0.5664, 0, 0.8751], ["N", "2a", 0.8125, 0, 0.7968], ["I", "2a", 0.063, 0, 0.5126], ["I", "2a", 0.3168, 0, 0.1638]], "relaxed_in": "r²SCAN+rVV10", "before_relaxation": {"source": "a calculated one from the Open Quantum Materials Database", "space_group": "Cm", "cell": {"a": 9.525, "b": 4.099, "c": 8.557, "beta": 96.39}, "sites": [["Ca", "2a", 0, 0, 0], ["Yb", "2a", 0.3738, 0, 0.6495], ["C", "2a", 0.6867, 0, 0.8218], ["N", "2a", 0.5658, 0, 0.8623], ["N", "2a", 0.8073, 0, 0.7808], ["I", "2a", 0.0601, 0, 0.4855], ["I", "2a", 0.3133, 0, 0.1637]]}}, "notes_on_the_results": {"notes": ["DFT reaches this structure both by itself and after a learned potential has taken the relaxation's first steps. No distortion of lower symmetry was looked for, except any that an order of spins or orbitals brings, so the crystal may be unstable against one.", "Through its 3 N and 3 I, Ca shares edges with 2 Ca and 2 Yb, and corners with 4 Ca (Ca–I–Ca 106°). Through its 3 N and 3 I, Yb shares edges with 2 Ca and 2 Yb, and corners with 4 Yb (Yb–I–Yb 107°). That count leaves out C.", "The strongest bonds, judged by their lengths, form layers, and the shortest contact between those is I–I at 4.22 Å.", "The formation energy is relative to fcc Ca, fcc Yb, graphite, N₂ molecules and solid I₂.", "No moments survive from a start with parallel spins.", "The band gap is indirect, from a point near k = (0, 0.18, 0) to Γ. At their nearest, the two edges' k-points lie 0.28 Å⁻¹ apart. The least direct gap lies at Γ. r²SCAN puts ytterbium's filled 4f states too high, so the real gap may be much wider than r²SCAN's. Here k is in the reciprocal axes of the conventional cell."]}, "run_times": {"relaxation_and_ground_state": ["The learned potential PET-MAD, first guess at the structure, which DFT may not use (7 atoms): 12 s on 4 vCPUs (Intel Xeon).", "Our DFT code, r²SCAN+rVV10 single point, 3 runs (7 atoms): from 14 s (50 k-points) to 20 s (72 k-points, spin-polarised) on 4 vCPUs (Intel Xeon), summing to 52 s.", "Our DFT code, r²SCAN+rVV10 relaxation, 2 runs (7 atoms): 16 s (96 k-points, 7 steps) and 16 s (243 k-points, 2 steps) on 16 vCPUs (Intel Xeon).", "Our DFT code, r²SCAN+rVV10 relaxation, 2 runs (7 atoms): 17 s (48 k-points, 4 steps) and 20 s (72 k-points, 6 steps) on 4 vCPUs (Intel Xeon).", "Our DFT code, r²SCAN+rVV10 single point with band energies, 2 runs (7 atoms, 48 k-points): 14 s (bands at 13 k-points) and 28 s (bands at 107 k-points) on 4 vCPUs (Intel Xeon).", "Our DFT code, r²SCAN+rVV10+SOC single point with band energies, 2 runs (7 atoms, 50 k-points): 16 s (bands at 11 k-points) and 16 s (with a search for the band edges over many further k-points) on 16 vCPUs (Intel Xeon).", "Together these used 27 vCPU-minutes."]}}